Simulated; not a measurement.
{"formula": "CaMgCuGa", "space_group": "C2/m", "property": "optical response and colour of a metal", "method": {"name": "r²SCAN", "program": "dft", "known_error": "In our tests on 21 metals, its reflectance near 633 nm missed the measured one by 4 percentage points in the median, but by 19 to 28 in copper, TiN and AuAl₂, and in an earlier test by 38 in VN."}, "notes": ["The spectrum is that of independent particles, without local fields or spin–orbit coupling. The free electrons' damping isn't calculated, but taken as 0.1 eV. The transitions between bands are smeared by 0.1 eV, and their lifetimes, which would smooth peaks and dips, are left out.", "A reflectance is a flat surface's at normal incidence, and the colour is that of its mirror reflection in daylight. They and ε are means over polarisations. The film is free-standing and has that mean ε, and the sunlight is AM1.5G. The sphere is far smaller than the wavelength, and a value for a range is a mean over photon energy. The dip is the lowest clear local minimum from 390 to 750 nm, and its place is only rough.", "r²SCAN puts the filled d bands of Cu too high, so any transitions from them begin too low, in a true metal by some tenths of an eV.", "The lowest plasmon is taken as the first energy at which ε₁ rises through zero with an ε₂ under 2, or under 5 if that zero is sharp. The strongest peak of energy loss can lie far higher. Over 8 eV ε₁ often grazes zero, so the plasmon can be many eV wide, and another zero could have counted. Its energy hasn't been tested against measurement."], "structure": {"cell": {"a": 12.474, "b": 4.393, "c": 6.08, "beta": 94.03}, "sites": [["Ca", "4i", 0.0788, 0, 0.2781], ["Mg", "4i", 0.2151, 0, 0.8166], ["Cu", "4i", 0.3055, 0, 0.436], ["Ga", "4i", 0.4116, 0, 0.1032]], "relaxed_in": "r²SCAN", "starting_structure": "a calculated one from the Open Quantum Materials Database"}, "values": {"unscreened_plasma_energy_of_free_electrons_eV": 4.42, "least_unscreened_plasma_energy_over_polarisations_eV": 3.93, "polarisation_of_plasmon_and_onset": "in the direction in which the crystal conducts best", "lowest_plasmon_eV": 12.18, "interband_onset_eV": null, "reflectance_percent": {"450 nm": 58, "550 nm": 63, "633 nm": 66, "650 nm": 67}, "permittivity_at_633_nm": {"ε1": -12, "ε2": 17}, "dip_in_reflectance": {"wavelength_nm": 410, "reflectance_percent": 54}, "interband_ε2": {"0.5 eV": 46, "0.75 eV": 39, "1 eV": 36, "1.25 eV": 37, "1.5 eV": 32, "2 eV": 16, "3 eV": 8.4, "5 eV": 4.3}, "plasmonic_quality_−ε1/ε2_at_633_nm": 0.72, "colour_CIELAB": {"L*": 84, "a*": 0, "b*": 4, "C*": 5}, "sunlight_absorbed_by_an_opaque_piece_percent": 35, "daylight_through_a_10_nm_film_percent": 28, "width_of_hyperbolic_range_eV": 0.0, "absorption_of_a_small_sphere_in_water_um2_per_um3": {"400 to 700 nm": 20, "700 to 1350 nm": 4.7}, "mean_interband_ε2_from_800_to_2500_nm": 37}, "ground_state": {"method": "r²SCAN", "program": "dft", "energy_above_hull_meV_per_atom": 97, "magnetic_order": "none"}, "notes_on_the_results": {"notes": ["The free electrons' plasma energy is 4.42 eV (4.8 along b, 4.5 along a and 3.9 along c). The plasmon is given for light polarised in the direction in which the crystal conducts best. With the transitions between bands, the lowest plasmon lies at 12.18 eV, where that polarisation's ε₁ rises through zero and ε₂, with the free electrons' part, is 0.38.", "For light polarised in the direction in which the crystal conducts best, the ε₂ of the transitions between bands is already over 1 at 0.3 eV, the lowest energy that is looked at, so no onset is given. A clear window, in which it stays under 1 just above the plasmon, is looked for only where the plasmon lies under 5 eV.", "At 633 nm, by axis, ε is −23 + 19i at 34° from c, −8.7 + 17i along b and −4.9 + 16i at 38° from a. Depending on the polarisation, the reflectance runs from 57 to 78%, a contrast of 21 points.", "The absorption of a small sphere of it in water has no strong, clear peak between 0.5 and 5 eV, but rises to 120 μm² per μm³ by 5 eV. The sphere's plasmon needs ε₁ near −3.5 and a small ε₂.", "From 0.66 eV to 1.24 eV, ε₁ is negative for one polarisation and positive for another, and that is the widest of several such stretches. But to count as hyperbolic it has to be larger in size than ε₂ in both, and no such range is 0.05 eV wide. Within that stretch it comes nearest at 1.08 eV, where ε is −12 + 24i along b and 8.6 + 37i at 28° from c."]}, "run_times": {"this_property": ["r²SCAN single point with independent-particle optics (8 atoms, 360 k-points, 180-point k-mesh for the optics, 111 bands, k·p interpolation between the k-points): 2.3 min on 4 vCPUs (Intel Xeon)."]}}